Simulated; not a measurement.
{"film": "organosilicate glass (SiCOH) with two methyl groups to three Si", "guest": "Os", "method": "Plane-wave PAW DFT in our DFT code, at Γ, in fixed periodic cells with one added atom of the guest. Many starts were proposed by a learned potential, and r²SCAN found every structure here, with a cutoff of 330 eV, coarse grids and a held total spin. Energies are single points at those structures, with a free spin and the program's search for lower electronic states, in r²SCAN, r²SCAN+rVV10 and PBEsol at 570 eV, and in HSE06 and DD-PBE0 at 510 eV. (The cutoffs are smooth, and the program's warnings quote their upper ends, 10% higher.) Another method may prefer another site, spin or path than r²SCAN's. DD-PBE0 is PBE0 with 1/ε∞ of exact exchange, here 0.48. A full shell with a wide gap was tested for a magnetic state only in r²SCAN. There is no spin–orbit coupling, and no thermal or zero-point term. A cell's highest filled and lowest empty Kohn–Sham levels are given where they lie at the guest, shifted for its images, which can put them outside the gap.", "cells": "The film is modelled by 5 periodic cells, with no surface, which were chosen from 12 for a low energy and a wide gap. Each was built from chosen groups, with no dangling bond, by Wooten, Winer and Weaire's bond switching on our own rough springs, at a chosen 1.45 g/cm³, so its chemistry is assumed, and a deposited film has more defects. The learned potential PET-MAD-S 1.6 then relaxed each, with or without a brief anneal, and kept whichever of 50 or more local disturbances lowered it, and r²SCAN+rVV10 relaxed it to zero stress. This record uses 4 of them.", "check_against_measurements": "We found no measured energy of solution or charge level to check these against. Ten ions' bonds in silica, two silicate glasses and As₂Se₃ were a mean of 3.7% from those in X-ray absorption, and mostly too long, which missed our mark of 3%. The measured ions have compensating charges nearby, which these lack, and six are in a glass of another composition.", "known_errors": "Cells scatter by a median 0.14 eV, and in 10 trials another seed's first search moved the stablest energy by a mean of 0.15 eV (each about 6% of a typical one), and at worst by 0.65 eV. In cells four times as large, 9 energies at charge +1 moved by a mean of 0.02 eV (about 1%), 16 at +2 by 0.10 eV (2%), and 10 at higher charges by 0.25 eV (5%), and at worst by 0.53 eV. About a tenth of charged sites have a potential that is centred away from the guest, and can be further off. VASP's r²SCAN, at the same structures, differed from 21 energies of solution by a mean of 0.04 eV (1.5%). A search twice as hard found a site over 0.1 eV lower for 16 of 81 charges, and ended that much higher for 3. Real films have rarer and deeper sites, and other defects, than a few small cells do, and their density may differ.", "film_alone": {"atoms_in_a_cell": {"Si": 27, "C": 18, "O": 45, "H": 54}, "density_g_per_cm3": 1.6, "r²SCAN_permittivity_at_Γ_as_a_median_of_three_cells": {"static": 3.08, "optical": 2.09}, "gap_at_Γ_eV": {"r²SCAN": 6.3, "r²SCAN+rVV10": 6.16, "PBEsol": 5.66, "HSE06": 7.13, "DD-PBE0": 9.95}}, "definitions": "An energy of solution is that of moving one atom from its own crystal (hcp Os, relaxed in each semilocal method on a dense mesh), or from the vacuum, to the lowest site found in a cell. Any electrons go to or from the middle of that method's gap. A real contact sets another Fermi level, and each eV higher adds the charge × 1 eV, so a negative energy needn't mean that the metal dissolves. A charge is the whole cell's, and needn't be the guest's oxidation state. Its images are corrected by Kumagai and Oba's scheme. Charges from −1 to +2 were tried. A learned potential relaxed over 100 starts in a cell, in its voids and its bonds, and at each charge r²SCAN relaxed the lowest few and some others. The guest replaces no atom, so a slow reaction with the film could end lower. A charge has values only if r²SCAN leaves no loose electron, hole or spin in the film in at least half of the cells, though the film's own bonds may take up or give a pair of electrons. A level under 0 or over the gap lies in a band. Two of the film's atoms count as bonded up to 0.33 Å over their covalent radii's sum, unless both are Si, Ge, B or P and they share two or more N, O or C neighbours. A bond is listed as broken or made only if their distance also changes by over 0.5 Å, and a metal's contacts with metals, Si or Ge aren't listed.", "stablest_charge_at_mid-gap": {"r²SCAN": "0", "r²SCAN+rVV10": "0", "PBEsol": "0", "HSE06": "0", "DD-PBE0": "0"}, "its_mean_energy_of_solution_eV": {"from_its_crystal": {"r²SCAN": 4.7, "r²SCAN+rVV10": 4.85, "PBEsol": 4.83}, "from_the_free_atom": {"r²SCAN": -3.38, "r²SCAN+rVV10": -3.72, "PBEsol": -4.63, "HSE06": -2.76, "DD-PBE0": -2.0}}, "references'_moments_μB": {"the_free_atom": 4.0}, "mean_charge_levels_over_the_valence_edge_eV": {"r²SCAN": {"+2/+1": 0.67, "+1/0": 1.93, "0/−1": 4.84}, "r²SCAN+rVV10": {"+2/+1": 0.67, "+1/0": 1.97, "0/−1": 4.82}, "PBEsol": {"+2/+1": 0.73, "+1/0": 1.4, "0/−1": 4.57}, "HSE06": {"+2/+1": 1.32, "+1/0": 2.54, "0/−1": 5.55}, "DD-PBE0": {"+2/+1": 2.75, "+1/0": 4.38, "0/−1": 7.24}}, "methods_agree_on": {"the_stablest_charge": true, "the_sign_from_its_crystal": true, "the_sign_from_the_free_atom": true}, "by_charge": {"−1": {"mean_from_its_crystal_eV": {"r²SCAN": 6.39, "r²SCAN+rVV10": 6.59, "PBEsol": 6.57}, "mean_from_the_free_atom_eV": {"r²SCAN": -1.7, "r²SCAN+rVV10": -1.98, "PBEsol": -2.89, "HSE06": -0.78, "DD-PBE0": 0.27}, "r²SCAN_lowest_sites": {"cell 1": {"from_its_crystal_eV": 6.28, "charge_correction_in_that_eV": 0.5, "film's_bonds_changed": {"broken": {"Si–C": 2}}, "neighbours_Å": "C 2.04, C 2.09, Si 2.23, Si 2.29", "guest's_Bader_charge_e": -0.94, "cell's_moment_μB": 1.0, "guest's_Hirshfeld_moment_μB": 0.54, "highest_filled_level": {"over_the_film's_valence_edge_eV": 4.96, "share_on_the_guest": 0.43}, "lowest_empty_level": {"over_the_film's_valence_edge_eV": 6.13, "share_on_the_guest": 0.46}, "atoms_within_3.6_Å_of_the_guest_xyz": "C 1.96 0.45 0.37; C -0.76 -1.23 -1.52; Si -0.59 2.12 -0.33; Si -1.00 -0.21 2.04; H 2.39 0.48 -0.65; H 0.11 -1.85 -1.79; H 2.46 -0.35 0.92; H -1.55 -1.90 -1.17; H 2.21 1.41 0.84; H -1.08 -0.72 -2.43; O -0.06 2.71 -1.81; O -2.21 2.42 -0.36; O -0.45 -1.54 2.88; O -0.76 1.05 3.07; O -2.65 -0.44 2.09; O -0.06 3.34 0.69"}, "cell 2": {"from_its_crystal_eV": 6.55, "charge_correction_in_that_eV": 0.51, "film's_bonds_changed": {"broken": {"Si–C": 1, "C–H": 1}}, "neighbours_Å": "H 1.60, C 2.06, C 2.17, Si 2.23", "guest's_Bader_charge_e": -0.19, "cell's_moment_μB": 1.0, "guest's_Hirshfeld_moment_μB": 0.78, "highest_filled_level": {"over_the_film's_valence_edge_eV": 4.85, "share_on_the_guest": 0.47}, "lowest_empty_level": {"over_the_film's_valence_edge_eV": 6.3, "share_on_the_guest": 0.56}, "atoms_within_3.6_Å_of_the_guest_xyz": "H -0.81 -1.38 0.14; C -1.51 0.99 0.98; C 2.13 0.38 -0.10; Si -1.12 0.03 -1.93; H -1.29 2.06 0.87; H -1.49 0.75 2.06; H 2.51 0.11 0.90; H 2.30 1.45 -0.24; H -2.55 0.85 0.64; O -0.25 -0.81 -3.11; Si 2.92 -0.59 -1.42; O -1.34 1.52 -2.69; O -2.69 -0.57 -2.05; O 2.45 -2.14 -1.18; H -0.74 -3.13 1.35"}, "cell 3": {"from_its_crystal_eV": 6.74, "charge_correction_in_that_eV": 0.48, "film's_bonds_changed": {"broken": {"Si–O": 1, "C–H": 1}}, "neighbours_Å": "H 1.56, O 2.02, C 2.13, Si 2.23", "guest's_Bader_charge_e": -0.04, "cell's_moment_μB": 1.0, "guest's_Hirshfeld_moment_μB": 0.85, "highest_filled_level": {"over_the_film's_valence_edge_eV": 4.76, "share_on_the_guest": 0.64}, "lowest_empty_level": {"over_the_film's_valence_edge_eV": 5.97, "share_on_the_guest": 0.66}, "atoms_within_3.6_Å_of_the_guest_xyz": "H -1.32 0.75 -0.37; O -0.53 -1.80 -0.74; C 0.81 1.93 0.42; Si -0.76 -0.14 2.09; H 1.64 2.18 -0.27; H 1.22 2.02 1.44; H 2.59 -0.70 1.31; O 0.62 -0.27 -3.07; Si -1.96 -2.48 -0.56; O -2.10 0.76 2.43; Si -0.42 3.28 0.27; O 0.30 0.32 3.29; O -1.20 -1.64 2.68; H 1.85 -2.13 2.06; C 2.49 -1.26 2.24; O -3.22 -1.45 -0.70"}, "cell 4": {"from_its_crystal_eV": 5.99, "charge_correction_in_that_eV": 0.52, "film's_bonds_changed": {"broken": {"Si–C": 1, "C–H": 4}, "made": {"C–C": 1, "C–H": 1}}, "neighbours_Å": "H 1.62, H 1.63, H 1.63, C 2.13, C 2.19, Si 2.29", "guest's_Bader_charge_e": -0.1, "cell's_moment_μB": 1.0, "guest's_Hirshfeld_moment_μB": 0.57, "highest_filled_level": {"over_the_film's_valence_edge_eV": 4.4, "share_on_the_guest": 0.33}, "lowest_empty_level": {"over_the_film's_valence_edge_eV": 5.59, "share_on_the_guest": 0.4}, "atoms_within_3.6_Å_of_the_guest_xyz": "H 0.28 -0.52 -1.51; H -0.66 -1.48 -0.15; H 0.18 -0.81 1.40; C 1.22 1.63 -0.63; C 1.15 1.68 0.81; Si -2.25 0.00 -0.40; H 0.60 2.29 -1.23; H 2.03 1.35 1.36; H 2.17 1.37 -1.10; H 2.08 -2.14 -0.31; H 2.78 -1.11 0.91; Si -0.04 2.64 1.78; O -2.92 1.51 -0.25; O -2.66 -0.35 -1.97; O -3.33 -0.89 0.50; O -0.68 1.74 2.97; H -0.72 -3.23 -1.24; C 2.99 -1.97 0.28"}}}, "0": {"mean_from_its_crystal_eV": {"r²SCAN": 4.7, "r²SCAN+rVV10": 4.85, "PBEsol": 4.83}, "mean_from_the_free_atom_eV": {"r²SCAN": -3.38, "r²SCAN+rVV10": -3.72, "PBEsol": -4.63, "HSE06": -2.76, "DD-PBE0": -2.0}, "r²SCAN_lowest_sites": {"cell 1": {"from_its_crystal_eV": 4.65, "film's_bonds_changed": {"broken": {"Si–C": 2}}, "neighbours_Å": "C 1.97, C 1.98, Si 2.29, Si 2.34", "guest's_Bader_charge_e": -0.68, "cell's_moment_μB": 0, "highest_filled_level": {"over_the_film's_valence_edge_eV": 2.19, "share_on_the_guest": 0.7}, "lowest_empty_level": {"over_the_film's_valence_edge_eV": 4.65, "share_on_the_guest": 0.4}, "atoms_within_3.6_Å_of_the_guest_xyz": "C 1.95 0.19 0.19; C -0.62 -1.29 -1.37; Si -0.72 2.11 -0.52; Si -1.04 -0.40 2.06; H 2.11 1.02 0.89; H -1.70 -1.41 -1.21; H -0.13 -2.25 -1.16; H 2.38 0.47 -0.79; H 2.42 -0.71 0.58; H -0.42 -0.96 -2.39; O -0.74 0.91 2.97; O -2.34 2.12 -0.57; O -0.17 2.62 -1.99; O -0.42 -1.72 2.81; O -0.25 3.28 0.53; O -2.65 -0.64 1.97"}, "cell 2": {"from_its_crystal_eV": 4.89, "film's_bonds_changed": {"broken": {"Si–C": 1, "C–H": 1}}, "neighbours_Å": "H 1.58, C 1.98, C 2.02, Si 2.33", "guest's_Bader_charge_e": 0.11, "cell's_moment_μB": 0, "highest_filled_level": {"over_the_film's_valence_edge_eV": 2.25, "share_on_the_guest": 0.7}, "lowest_empty_level": {"over_the_film's_valence_edge_eV": 4.56, "share_on_the_guest": 0.4}, "atoms_within_3.6_Å_of_the_guest_xyz": "H -0.33 -1.46 0.51; C -0.85 1.41 1.10; C 1.99 0.29 -0.21; Si -1.24 -0.11 -1.97; H -1.90 1.09 1.16; H 2.35 0.12 0.82; H 2.15 1.34 -0.45; H -0.82 2.38 0.58; H -0.43 1.50 2.10; O -0.29 -0.97 -3.01; Si 2.83 -0.81 -1.46; O -1.49 1.36 -2.69; O 2.24 -2.29 -1.13; O -2.75 -0.79 -1.93"}, "cell 3": {"from_its_crystal_eV": 4.86, "film's_bonds_changed": {"broken": {"Si–C": 1, "C–H": 1}}, "neighbours_Å": "H 1.59, C 1.99, C 2.04, Si 2.25, O 2.38", "guest's_Bader_charge_e": 0.03, "cell's_moment_μB": 0, "highest_filled_level": {"over_the_film's_valence_edge_eV": 2.3, "share_on_the_guest": 0.65}, "lowest_empty_level": {"over_the_film's_valence_edge_eV": 4.88, "share_on_the_guest": 0.44}, "atoms_within_3.6_Å_of_the_guest_xyz": "H -1.44 -0.65 -0.22; C 1.18 -1.01 -1.25; C -0.32 1.95 0.51; H 0.88 -1.92 -0.65; Si -1.02 0.49 -1.94; H -0.79 1.67 1.49; O 2.00 0.88 0.94; H 2.25 -0.83 -1.13; H 0.95 -1.21 -2.30; H -1.01 2.60 -0.03; Si 1.42 2.44 0.73; O 0.09 1.24 -2.89; O -2.29 1.52 -1.82; H -1.55 -2.14 2.12; O -1.56 -0.73 -2.94; Si 3.11 0.05 1.81"}, "cell 4": {"from_its_crystal_eV": 4.41, "film's_bonds_changed": {"broken": {"Si–C": 1, "C–H": 4}, "made": {"C–C": 1, "C–H": 1}}, "neighbours_Å": "H 1.58, H 1.61, H 1.61, C 2.16, C 2.24, Si 2.31, O 2.43", "guest's_Bader_charge_e": -0.03, "cell's_moment_μB": 0, "highest_filled_level": {"over_the_film's_valence_edge_eV": 2.04, "share_on_the_guest": 0.63}, "lowest_empty_level": {"over_the_film's_valence_edge_eV": 4.96, "share_on_the_guest": 0.31}, "atoms_within_3.6_Å_of_the_guest_xyz": "H 0.21 -0.99 -1.21; H -1.11 -0.82 0.83; H 0.10 -1.49 0.59; C 1.04 1.85 -0.38; C 0.56 1.43 -1.63; Si -2.09 0.00 -0.98; O -0.03 1.42 1.97; H 2.08 1.59 -0.14; H -0.32 1.89 -2.07; H 1.24 0.98 -2.34; Si 0.13 2.72 0.95; H 2.98 -1.12 0.10; O -2.68 1.54 -0.98; O -3.26 -0.86 -0.21; O -2.19 -0.42 -2.56; H -0.63 -2.96 -1.82; H 2.50 -2.21 -1.18; O -1.29 3.29 0.44"}}}, "+1": {"mean_from_its_crystal_eV": {"r²SCAN": 5.92, "r²SCAN+rVV10": 5.95, "PBEsol": 6.26}, "mean_from_the_free_atom_eV": {"r²SCAN": -2.16, "r²SCAN+rVV10": -2.61, "PBEsol": -3.2, "HSE06": -1.74, "DD-PBE0": -1.41}, "r²SCAN_lowest_sites": {"cell 1": {"from_its_crystal_eV": 5.81, "charge_correction_in_that_eV": 0.49, "film's_bonds_changed": {"broken": {"C–H": 2}}, "neighbours_Å": "H 1.58, H 1.58, C 1.80, O 2.21, O 2.27", "guest's_Bader_charge_e": 1.02, "cell's_moment_μB": 1.0, "guest's_Hirshfeld_moment_μB": 0.85, "highest_filled_level": {"over_the_film's_valence_edge_eV": 0.55, "share_on_the_guest": 0.68}, "lowest_empty_level": {"over_the_film's_valence_edge_eV": 2.24, "share_on_the_guest": 0.61}, "atoms_within_3.6_Å_of_the_guest_xyz": "H 0.40 0.29 -1.50; H -1.37 0.74 -0.30; C 0.64 1.62 0.44; O -1.02 -1.65 1.05; O 1.20 -1.93 0.05; H 1.29 1.53 1.33; Si 0.10 -2.88 0.88; H 2.90 0.09 -1.49; O -0.13 0.47 3.23; Si 0.26 3.36 -0.13; Si -2.57 -1.43 1.67; H 3.48 0.17 0.18; Si 2.82 -2.11 -0.41; O -2.57 -0.02 2.47; C 3.49 -0.43 -0.73"}, "cell 2": {"from_its_crystal_eV": 5.98, "charge_correction_in_that_eV": 0.48, "film's_bonds_changed": {"broken": {"Si–C": 1, "C–H": 1}}, "neighbours_Å": "H 1.58, C 1.82, O 2.27, Si 2.35, O 2.49", "guest's_Bader_charge_e": 0.34, "cell's_moment_μB": 1.0, "guest's_Hirshfeld_moment_μB": 0.93, "highest_filled_level": {"over_the_film's_valence_edge_eV": 0.36, "share_on_the_guest": 0.73}, "lowest_empty_level": {"over_the_film's_valence_edge_eV": 1.82, "share_on_the_guest": 0.69}, "atoms_within_3.6_Å_of_the_guest_xyz": "H -0.56 0.21 -1.46; C 1.68 -0.04 -0.71; O -2.18 -0.52 0.40; Si 0.11 2.33 -0.33; O 0.66 -0.81 2.26; H 1.89 -0.60 -1.63; H 2.56 0.45 -0.28; O -1.10 -2.76 0.89; O -1.33 2.91 0.19; Si -2.25 -1.79 1.48; H -1.02 1.81 2.53; O 1.29 3.03 0.55; O 0.34 2.77 -1.89; H 2.50 -2.39 0.09; Si -3.44 0.00 -0.58; Si -0.50 -0.42 3.43"}, "cell 3": {"from_its_crystal_eV": 5.86, "charge_correction_in_that_eV": 0.51, "film's_bonds_changed": {"broken": {"Si–C": 1, "C–H": 1}}, "neighbours_Å": "H 1.58, C 1.83, H 2.18, O 2.33, O 2.36, Si 2.37", "guest's_Bader_charge_e": 0.4, "cell's_moment_μB": 1.0, "guest's_Hirshfeld_moment_μB": 0.91, "highest_filled_level": {"over_the_film's_valence_edge_eV": 0.08, "share_on_the_guest": 0.67}, "lowest_empty_level": {"over_the_film's_valence_edge_eV": 1.36, "share_on_the_guest": 0.65}, "atoms_within_3.6_Å_of_the_guest_xyz": "H 1.42 0.67 0.21; C -0.77 1.62 -0.36; H -1.81 -1.12 0.48; O 0.71 -2.00 0.95; O 1.14 -1.50 -1.43; Si -0.41 0.62 2.25; H -2.18 -0.57 -1.24; H -1.84 1.73 -0.57; H -0.24 2.58 -0.32; C -2.44 -1.25 -0.43; Si 1.36 -2.74 -0.38; O 0.37 -0.57 3.09; Si 1.40 -1.65 2.47; H -2.30 -2.26 -0.80; O 0.22 2.05 2.67; O -1.96 0.56 2.73; Si 1.59 -1.14 -3.00"}, "cell 4": {"from_its_crystal_eV": 6.04, "charge_correction_in_that_eV": 0.49, "film's_bonds_changed": {"broken": {"Si–C": 1, "C–H": 1}}, "neighbours_Å": "H 1.57, C 1.83, O 2.27, O 2.32, Si 2.37", "guest's_Bader_charge_e": 0.39, "cell's_moment_μB": 1.0, "guest's_Hirshfeld_moment_μB": 0.9, "highest_filled_level": {"over_the_film's_valence_edge_eV": 0.05, "share_on_the_guest": 0.7}, "lowest_empty_level": {"over_the_film's_valence_edge_eV": 1.38, "share_on_the_guest": 0.66}, "atoms_within_3.6_Å_of_the_guest_xyz": "H 0.18 -0.02 -1.57; C -1.31 -1.26 -0.17; O 1.91 1.15 0.38; O -0.19 2.31 -0.09; Si 1.52 -1.82 0.12; H 0.36 0.08 2.40; H -1.84 -1.62 0.72; H -1.63 -1.76 -1.08; Si 1.39 2.73 0.22; O 2.75 -1.20 1.04; H -0.66 -1.31 2.88; C -0.20 -0.39 3.23; H -2.72 1.25 -1.32; O 2.17 -2.07 -1.35; Si 3.18 0.35 1.18; O 1.09 -3.24 0.77"}}}, "+2": {"mean_from_its_crystal_eV": {"r²SCAN": 8.4, "r²SCAN+rVV10": 8.36, "PBEsol": 8.36}, "mean_from_the_free_atom_eV": {"r²SCAN": 0.31, "r²SCAN+rVV10": -0.2, "PBEsol": -1.1, "HSE06": 0.5, "DD-PBE0": 0.82}, "r²SCAN_lowest_sites": {"cell 1": {"from_its_crystal_eV": 8.39, "charge_correction_in_that_eV": 1.94, "film's_bonds_changed": {"broken": {"C–H": 2}}, "neighbours_Å": "H 1.57, H 1.58, H 1.72, C 1.75, O 2.08, O 2.18, O 2.63", "guest's_Bader_charge_e": 1.23, "cell's_moment_μB": 0, "lowest_empty_level": {"over_the_film's_valence_edge_eV": 0.76, "share_on_the_guest": 0.34}, "atoms_within_3.6_Å_of_the_guest_xyz": "H -0.11 -0.28 -1.54; H -1.44 0.52 -0.41; H 1.11 1.05 -0.78; C 0.21 1.73 -0.17; O -1.11 -1.58 0.77; O 1.17 -1.84 0.11; O -0.18 0.43 2.59; Si -0.01 -2.88 0.68; Si -2.73 -1.37 1.31; H 2.82 -0.03 -1.85; H 3.37 0.23 -0.16; O -2.71 0.04 2.09; Si -1.70 1.03 2.86; Si 2.73 -2.11 -0.57; C 3.38 -0.45 -1.01"}, "cell 2": {"from_its_crystal_eV": 8.51, "charge_correction_in_that_eV": 1.94, "film's_bonds_changed": {"broken": {"Si–C": 1, "C–H": 2}}, "neighbours_Å": "H 1.59, H 1.59, C 1.68, O 2.19, O 2.28", "guest's_Bader_charge_e": 0.8, "cell's_moment_μB": 0, "lowest_empty_level": {"over_the_film's_valence_edge_eV": 0.84, "share_on_the_guest": 0.35}, "atoms_within_3.6_Å_of_the_guest_xyz": "H -0.73 0.73 -1.21; H 1.29 0.81 0.48; C 0.96 -0.63 -1.22; O -2.06 -0.70 0.21; O 0.50 -0.94 2.02; Si 0.28 2.45 -0.54; H 1.49 -1.07 -2.07; H -1.24 1.56 2.20; O -1.18 2.83 0.04; Si -2.26 -2.05 1.24; O -1.11 -3.02 0.69; Si -0.67 -0.63 3.24; Si -3.35 -0.10 -0.74; O 1.44 3.10 0.35; O -2.91 1.37 -1.23; H 2.53 -2.35 -0.14; O 0.51 2.69 -2.11; Si 1.76 -2.12 2.17; H 3.32 -0.95 0.63; C -0.97 1.18 3.20"}, "cell 3": {"from_its_crystal_eV": 8.29, "charge_correction_in_that_eV": 1.78, "film's_bonds_changed": {"broken": {"Si–C": 1, "C–H": 2}, "made": {"Si–O": 1}}, "neighbours_Å": "H 1.56, H 1.59, C 1.69, O 2.26, O 2.29", "guest's_Bader_charge_e": 1.02, "cell's_moment_μB": 0, "highest_filled_level": {"over_the_film's_valence_edge_eV": -0.79, "share_on_the_guest": 0.69}, "lowest_empty_level": {"over_the_film's_valence_edge_eV": 1.95, "share_on_the_guest": 0.42}, "atoms_within_3.6_Å_of_the_guest_xyz": "H 0.61 1.41 0.30; H 1.49 -0.53 -0.12; C 0.12 -0.30 1.66; O -1.97 0.71 -0.84; O 0.02 0.48 -2.24; H 0.27 -0.45 2.72; Si -1.51 1.12 -2.38; O -1.66 -2.83 0.31; Si -3.43 0.67 0.00; Si 1.39 0.53 -3.22"}, "cell 4": {"from_its_crystal_eV": 8.41, "charge_correction_in_that_eV": 1.87, "film's_bonds_changed": {"broken": {"C–H": 3}}, "neighbours_Å": "H 1.59, H 1.60, H 1.61, C 1.68, O 2.14, O 2.26, O 2.68", "guest's_Bader_charge_e": 1.17, "cell's_moment_μB": 0, "lowest_empty_level": {"over_the_film's_valence_edge_eV": 1.08, "share_on_the_guest": 0.34}, "atoms_within_3.6_Å_of_the_guest_xyz": "H 1.05 0.47 1.10; H 0.51 1.51 -0.04; H -0.34 1.23 -0.98; C -1.27 0.44 1.02; O 0.40 -2.05 0.44; O -1.06 -1.39 -1.44; O 2.39 -1.00 -0.68; Si -0.89 -2.72 -0.44; H 0.43 0.34 -2.92; Si 2.08 -2.33 0.22; O 2.77 1.16 -1.92; O -2.14 -2.82 0.51"}}}}, "run_times": ["the guest's starting places, by geometry alone, 4 runs: 14 to 26 s each on 4 vCPUs (AMD EPYC 9755).", "relaxations with a learned potential, and not DFT, 32 runs (145 atoms): 4 to 38 s each on one shared H100.", "relaxations at each charge, in r²SCAN at the searches' cutoff, in our DFT code, 4 runs (145 atoms): 281 to 299 s each on one H100.", "single points in r²SCAN, then r²SCAN+rVV10, then PBEsol, with the search for lower states, in our DFT code, 20 runs (144 to 145 atoms): 49 to 495 s each on 8 vCPUs (AMD EPYC, AMD EPYC 9755).", "single points in HSE06, then DD-PBE0, with the search for lower states, in our DFT code, 4 runs (144 atoms): 18 to 22 s each on one H200.", "single points in HSE06, then DD-PBE0, with the search for lower states, in our DFT code, 16 runs (145 atoms): 29 to 57 s each on one H100.", "relaxations of the film with the guest taken out, in r²SCAN at the searches' cutoff, in our DFT code, 4 runs (144 atoms): 494 to 1,042 s each on 4 vCPUs (AMD EPYC 9755).", "single points in r²SCAN, with the search for lower states, in our DFT code, 2 runs (144 atoms): 146 to 206 s each on 8 vCPUs (AMD EPYC 9755).", "relaxations at each charge, in r²SCAN at the searches' cutoff, in our DFT code, 2 runs (145 atoms): 953 to 1,299 s each on 4 vCPUs (AMD EPYC 9755).", "the free atom in r²SCAN, in our DFT code (1 atoms): 30 s on 8 vCPUs (AMD EPYC).", "the free atom in r²SCAN+rVV10, in our DFT code (1 atoms): 38 s on 8 vCPUs (AMD EPYC).", "the free atom in PBEsol, in our DFT code (1 atoms): 22 s on 8 vCPUs (AMD EPYC).", "the free atom in HSE06, in our DFT code (1 atoms): 49 s on 8 vCPUs (AMD EPYC).", "the free atom in DD-PBE0, in our DFT code (1 atoms): 127 s on 8 vCPUs (AMD EPYC 9755).", "the guest's own crystal, relaxed in r²SCAN, in our DFT code (2 atoms): 19 s on 8 vCPUs (AMD EPYC).", "the guest's own crystal, relaxed in r²SCAN+rVV10, in our DFT code (2 atoms): 22 s on 8 vCPUs (AMD EPYC).", "the guest's own crystal, relaxed in PBEsol, in our DFT code (2 atoms): 13 s on 8 vCPUs (AMD EPYC)."]}